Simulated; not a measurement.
{"formula": "SnBr2", "space_group": "Pnma", "property": "electric field gradients and quadrupole couplings", "method": {"name": "r²SCAN+rVV10", "program": "dft", "known_error": "In our tests on 74 crystals, 83 quadrupole couplings of various elements lay typically 10% from the measured ones, and within 25% four times in five, though small ones can be far off."}, "notes": ["The gradients are for atoms at rest. Vzz is the tensor's principal value of largest size. A coupling is the size of eQVzz/h, for the isotope's tabulated quadrupole moment Q (Stone, IAEA, INDC(NDS)-0833, 2021). A site's number counts its element's sites in the structure's order.", "Spin–orbit coupling is left out, which can move the gradients at and beside Sn. In our tests it moved some heavy elements' by next to nothing, and Bi's in Bi₂Se₃ by over half.", "The remaining notes are on the crystal's structure and ground state.", "The gap of a halide in r²SCAN+rVV10 is typically 25 to 35% too narrow, by our tests."], "structure": {"cell": {"a": 8.574, "b": 4.181, "c": 10.433}, "sites": [["Sn", "4c", 0.1246, 0.25, 0.1684], ["Br", "4c", 0.0118, 0.25, 0.6799], ["Br", "4c", 0.3334, 0.25, 0.4483]], "relaxed_in": "r²SCAN+rVV10", "starting_structure": "a calculated one from the Materials Project"}, "values": {"sites": {"Sn": {"Vzz_1e21_V_per_m2": -6.71, "asymmetry": 0.34}, "Br1": {"Vzz_1e21_V_per_m2": -21.8, "asymmetry": 0.2, "Vzz_axis": "at 87° to its shortest bond (to Sn)", "isotope": "79Br", "quadrupole_coupling_size_MHz": 163, "highest_NQR_line_MHz": 82.0}, "Br2": {"Vzz_1e21_V_per_m2": 13.7, "asymmetry": 0.61, "Vzz_axis": "at 16° to its shortest bond (to Sn)", "isotope": "79Br", "quadrupole_coupling_size_MHz": 102, "highest_NQR_line_MHz": 54.1}}}, "ground_state": {"method": "r²SCAN+rVV10", "program": "dft", "energy_above_hull_meV_per_atom": 0, "magnetic_order": "none"}, "notes_on_the_results": {"notes": ["By Löwdin's projections, Br1's p orbital along the axis of Vzz holds 1.93 electrons, and the two across it 1.71 each on average; Br2's p orbital along the axis of Vzz holds 1.67 electrons, and the two across it 1.82 each on average. These counts move charge from anions to cations, so they compare only between sites with like neighbours, and to about 0.03 electron. In our tests such counts followed large changes of a gradient, but not always those of about 10%."]}, "run_times": {"this_property": ["r²SCAN+rVV10 single point with electric field gradients (12 atoms, 120 k-points): 16 s on 4 vCPUs (AMD EPYC).", "r²SCAN+rVV10 single point (12 atoms, 120 k-points): 26 s on 4 vCPUs (AMD EPYC).", "Together these used 2.8 vCPU-minutes."]}}